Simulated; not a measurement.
{"formula": "LaCuAlSi2", "space_group": "I-4m2", "property": "orbital make-up of the electronic states", "method": {"name": "r²SCAN, with Löwdin's projections of the states", "program": "our DFT code", "known_error": "In our tests on 61 crystals, our DFT code and VASP agreed within 0.05 eV on a centre and 1 point on a share nine times in ten, but another choice of orbitals often changes a share by 10 to 60% of itself, and typically moves a centre by 0.1 eV, or by 0.3 for an early metal's d and 0.7 for a metal's p."}, "notes": ["Our DFT code projects the states on free atoms' orbitals, made orthogonal by Löwdin's method, and our own script averages over energy, so counts and shares are approximate.", "A shell's centre is the mean energy of the middle 80% of its filled states, over all its element's atoms, and its marks are the means around their 10% and 90% points. Its count includes its share of the bonds, so a formally empty shell has one too.", "Energies are from the Fermi level, and states are counted down to −12 eV, or −17 for La 5d, Al 3p and Si 3p. A shell may have gaps between its marks, so its centre is a mean and needn't be a level. Weight in a distant band can pull a mark far out, and the centre too.", "Densities of states are of both spins, and are converged to about 5%, except beside narrow peaks and in dips. Those at the Fermi level are averaged over about 0.1 eV, so beside a steep edge they take in its tail.", "The rest of the states lies in shells that aren't named, such as most elements' outer s, or in no orbital, as between the atoms. Most metals' empty p shells aren't projected on, so their neighbours' counts and shares take in part of that weight.", "The d shell of La is wide enough to take in part of the neighbours' states, so its weight in the filled states and at the Fermi level can be too high.", "The f shell of La is empty in the free atom, so its count is mixed in from other states, and its weight in the filled states and at the Fermi level depends much on the projection."], "structure": {"cell": {"a": 4.124, "c": 10.668}, "sites": [["La", "2a", 0, 0, 0], ["Cu", "2c", 0, 0.5, 0.25], ["Al", "2d", 0, 0.5, 0.75], ["Si", "4e", 0, 0, 0.3837]], "relaxed_in": "r²SCAN", "starting_structure": "a calculated one from the Alexandria database"}, "values": {"filled_shells": {"La 5d": {"electrons_per_atom": 2.4, "centre_eV": -2.97, "lower_mark_eV": -8.3, "upper_mark_eV": -0.3}, "La 4f": {"electrons_per_atom": 0.2, "centre_eV": -1.81, "lower_mark_eV": -5.6, "upper_mark_eV": -0.1}, "Cu 3d": {"electrons_per_atom": 9.7, "centre_eV": -3.73, "lower_mark_eV": -4.5, "upper_mark_eV": -2.6}, "Al 3p": {"electrons_per_atom": 2.0, "centre_eV": -4.8, "lower_mark_eV": -9.5, "upper_mark_eV": -1.6}, "Si 3p": {"electrons_per_atom": 3.0, "centre_eV": -3.68, "lower_mark_eV": -6.9, "upper_mark_eV": -1.1}}, "states_at_the_fermi_level_per_eV_per_atom": 0.4, "mean_states_per_eV_per_atom_in_ranges_from_the_fermi_level": {"−1.5 to 0 eV": 0.3, "−0.3 to 0 eV": 0.52, "0 to 0.3 eV": 0.32, "0 to 1.5 eV": 0.46}, "shares_at_the_fermi_level_percent": {"La 5d": 29, "Si 3p": 28, "Al 3p": 8, "Cu 3d": 7, "La 4f": 7, "the rest": 21}, "states_at_the_fermi_level_per_eV_per_atom_of_its_element": {"La 5d": 0.58, "La 4f": 0.14, "Cu 3d": 0.15, "Al 3p": 0.16, "Si 3p": 0.28}}, "ground_state": {"method": "r²SCAN", "program": "our DFT code", "energy_above_hull_meV_per_atom": 60, "magnetic_order": "none"}, "notes_on_the_results": {"notes": ["Within 1.5 eV of the Fermi level the density of states, per eV and atom and averaged over about 0.1 eV, is highest (0.76) at the upper end of that range. Within 1.5 eV of the Fermi level it is lowest (0.17) at −0.85 eV."]}, "run_times": {"this_property": ["Our DFT code, r²SCAN single point with density of states (5 atoms, 9×9×9 k-mesh, 17×17×17 k-mesh for the density of states): 39 s on 4 vCPUs (AMD EPYC)."]}}